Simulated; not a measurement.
{"property": "adsorption energy", "adsorbate": "Hf(OiPr)4", "adsorbate_name": "tetraisopropoxohafnium", "adsorbate_formula": "C12H28HfO4", "surface": "Ru(0001), with a quarter layer of O in hcp hollows (2×2)", "series": ["Adsorption of compounds of Hf on Ru(0001), with a quarter layer of O in hcp hollows (2×2), changing the ligands", "Adsorption of Hf(OiPr)4 on metals with adsorbed O, changing the metal, with its usual cover of O", "Adsorption of Hf(OiPr)4 on the metals, nitrides and oxides that meet in selective deposition, changing the surface", "Adsorption of Hf(OiPr)4 on Ru(0001), changing how the surface is ended"], "definition": "The energy of the slab with one adsorbate, less those of the relaxed clean slab and the free adsorbate, so that a negative one means binding. It has no zero-point, thermal or spin–orbit term.", "method": "Plane-wave PAW DFT, with a dipole correction and Gaussian smearing of 0.2 eV, extrapolated to none. r²SCAN+rVV10 relaxed the slabs at a cutoff of 570 eV with a shifted 2×2 mesh, and their energies are single points with a shifted 3×3 mesh. rev-vdW-DF2 and vdW-DF2 each relaxed the lowest structure and its references again, with no search of its own (so a looser form may be lower in it) and with the slab scaled to its own lattice, at 510 eV (570 for vdW-DF2). The free adsorbate is in a box, at Γ with 0.01 eV of smearing, relaxed from a conformer that the learned potential OrbMol chose. The DFT code's cutoffs are the middle of a smooth edge, and its single points have its search for lower electronic states. The slab's runs have no spin.", "slab": "The slab was cut from the bulk crystal, with 4 atomic layers. The lowest 2 are held at the bulk's places. Its pattern was then repeated in a wider cell. Its cell has 112 Ru and 7 O, and one adsorbate on one side, which is 0.57 per nm².", "search": "The learned potential PET-MAD with D3 and another learned potential proposed poses from 240 starts and 48 further moves. DFT took a few steps in 10 trials, and went on to relax 4. The search was for the whole molecule, and didn't look for its reactions, whose products may lie much lower. Starts were put in contact, so a barrier may lie between the gas and a structure here.", "known_errors": "This sort of face wasn't checked against measurements. On others r²SCAN+rVV10 mostly bound small adsorbates too strongly, with mean errors of 23% for atoms, radicals and CO on bare metals, 31% for other molecules there and 41% on bare conducting compounds. Against the RPA on its own structures, on Cu, Ru, Mo and TiN, r²SCAN+rVV10 bound molecules more strongly by 0.42 eV on average (44%, in 38 cases), and atoms and radicals by 0.45 eV (12%, in 17). rev-vdW-DF2 did so by 21% and 13%. In 70 random cases, two searches that were at least as thorough as this one differed by over 0.05 eV in five (by up to 1.2 eV, or about 50%), and in a sixth only one of them found a minimum with the molecule whole. So a lower structure is missed in a few per cent or more. In 25 cases, 1.3 to 2 times the area moved the energy by 0.02 eV on average (1%), and 0.19 at most. On ten metallic faces two more held layers moved CO's and O's energies by 0.06 eV on average (2%), and by 0.13 at most.", "notes": ["The energies count from a single molecule, but its vapour can be largely dimers or larger clusters, from which it would bind less strongly."], "adsorption_energy_eV": {"r²SCAN+rVV10": -3.33, "rev-vdW-DF2": -2.66, "vdW-DF2": -1.93}, "agreement": "The 3 functionals agree on the sign. They span 1.40 eV, or 42% of r²SCAN+rVV10's value.", "log10_of_the_desorption_rate_per_s": {"about": "Only an estimate, which takes the binding energy for the barrier. Its prefactor of 1e16 per second is assumed, and could be off by two or three powers of ten. Each 0.1 eV of error in the energy is about another, and r²SCAN+rVV10 mostly binds too strongly, so the true rate is probably higher, and may lie outside the range. A reaction may come first.", "150 °C": {"r²SCAN+rVV10": -24, "range_over_the_functionals": [-24, -7]}, "300 °C": {"r²SCAN+rVV10": -13, "range_over_the_functionals": [-13, -1]}}, "in_r²SCAN+rVV10": {"geometry": {"about": "A bond here is a distance within 0.4 Å of the sum of two covalent radii, or 0.3 Å with H.", "binding": "Its Hf is bonded to 1 O and 1 Ru of the surface; 2 of its O are each bonded to 1 Ru of the surface; 1 of its H is bonded to 1 Ru of the surface.", "bonds_to_the_surface": {"adsorbate Hf (which had bonds to 4 O) to surface Ru (which had 1 O among its neighbours)": {"ang": [2.78], "bond_index_ICOBI": [0.25]}, "adsorbate Hf (which had bonds to 4 O) to surface O (which had bonds to 3 Ru)": {"ang": [2.23], "bond_index_ICOBI": [0.4]}, "adsorbate O (which had bonds to 1 C and 1 Hf) to surface Ru": {"ang": [2.16, 2.18], "bond_index_ICOBI": [0.31, 0.3]}, "adsorbate H (which had bonds to 1 C) to surface Ru": {"ang": [2.05], "bond_index_ICOBI": [0.06]}}, "height_of_its_lowest_O_over_the_outermost_O_ang": 0.94, "its_most_changed_bonds_free_and_adsorbed_ang": {"Hf–O": [[1.92, 2.177], [1.92, 2.173], [1.919, 1.928], [1.922, 1.915]], "C–O": [[1.404, 1.449], [1.404, 1.448], [1.405, 1.417], [1.404, 1.404]], "C–H": [[1.091, 1.118], [1.093, 1.089], [1.093, 1.089], [1.092, 1.089]]}, "largest_move_in_the_slab_but_for_H_ang": {"Ru": 0.16}, "shortest_distance_to_its_periodic_images_ang": 5.62}, "parts_of_the_energy_eV": {"straining_the_slab": 0.4, "straining_the_adsorbate": 1.94, "between_its_periodic_images_without_the_slab": -0.01, "joining_the_two_in_those_shapes": -5.66}, "rVV10's_term_within_the_whole_eV": -1.58, "bader_charges_e": {"net_on_the_adsorbate's_atoms": 0.15, "at_its_closest_bonds_before_and_after": {"surface Ru (which had 1 O among its neighbours)": [0.24, 0.03], "adsorbate Hf (which had bonds to 4 O)": [2.64, 2.6], "surface O (which had bonds to 3 Ru)": [-0.93, -1.07], "adsorbate O (which had bonds to 1 C and 1 Hf)": [-1.27, -1.17]}}, "dipole_of_the_free_adsorbate_debye": 0.11, "work_function_clean_and_covered_eV": [5.29, 4.24], "d_band_centre_of_the_clean_site_from_the_fermi_level_eV": {"Ru": -1.8}, "other_relaxed_structures": [{"binding": "Its Hf is bonded to 1 O and 2 Ru of the surface; 2 of its O are each bonded to 1 Ru of the surface.", "closest_bonds": ["adsorbate Hf (which had bonds to 4 O) to surface Ru (which had 1 O among its neighbours), 2.77 Å", "adsorbate Hf (which had bonds to 4 O) to surface O (which had bonds to 3 Ru), 2.25 Å"], "energy_from_the_same_zero_eV": -3.24}, {"binding": "Its Hf is bonded to 1 O of the surface; 2 of its O are each bonded to 1 Ru of the surface; 2 of its H are each bonded to 1 Ru of the surface.", "closest_bonds": ["adsorbate Hf (which had bonds to 4 O) to surface O (which had bonds to 3 Ru), 2.12 Å", "adsorbate O (which had bonds to 1 C and 1 Hf) to surface Ru, 2.11 Å"], "energy_from_the_same_zero_eV": -3.13}, {"binding": "3 of its H are each bonded to 1 Ru of the surface.", "closest_bonds": ["adsorbate H (which had bonds to 1 C) to surface Ru, 1.94 Å", "adsorbate H (which had bonds to 1 C) to surface Ru, 1.95 Å"], "energy_from_the_same_zero_eV": -2.55}], "structure": {"about": "In Å, from the slab's nearest atom, with z along the outward normal.", "cell_ang": [[14.271, 0.0, 0.0], [-7.136, 12.359, 0.0], [0.0, 0.0, 31.0]], "adsorbate": ["Hf 1.49 -4.19 2.69", "C 2.50 -7.43 4.48", "C 1.95 -6.22 5.22", "C 2.81 -5.80 6.40", "O 1.78 -5.14 4.32", "H 2.59 -8.29 5.15", "H 3.49 -7.21 4.06", "H 1.84 -7.70 3.65", "H 0.96 -6.47 5.62", "H 3.84 -5.58 6.10", "H 2.83 -6.59 7.15", "H 2.39 -4.90 6.87", "C 4.14 -2.43 4.16", "C 4.61 -3.37 3.07", "C 5.18 -4.66 3.60", "O 3.53 -3.65 2.15", "H 3.77 -1.50 3.72", "H 4.97 -2.19 4.83", "H 3.35 -2.88 4.76", "H 5.38 -2.85 2.49", "H 5.47 -5.33 2.79", "H 4.43 -5.17 4.21", "H 6.06 -4.47 4.21", "C -0.07 -0.24 2.94", "C 0.84 -1.13 3.78", "C 0.32 -1.26 5.20", "O 0.97 -2.40 3.20", "H -1.02 -0.74 2.75", "H 0.47 -0.02 1.99", "H -0.24 0.73 3.41", "H 1.84 -0.67 3.81", "H -0.70 -1.65 5.20", "H 0.95 -1.95 5.77", "H 0.31 -0.29 5.70", "C -1.66 -4.28 4.16", "C -1.53 -5.33 3.08", "C -1.27 -6.72 3.62", "O -0.47 -4.96 2.15", "H -1.84 -3.30 3.72", "H -0.76 -4.24 4.78", "H -2.51 -4.53 4.81", "H -2.46 -5.34 2.49", "H -1.08 -7.43 2.81", "H -2.15 -7.08 4.17", "H -0.42 -6.72 4.29"], "nearest_atoms_of_the_slab": ["Ru 0.00 0.00 0.00", "Ru 4.03 -3.56 0.05", "Ru -0.95 -5.28 0.05", "O 2.03 -5.84 1.30", "O -2.03 -2.35 1.19", "O 7.16 -4.13 1.19", "O -3.06 -7.66 1.20", "Ru 6.61 -2.57 0.07", "O 3.06 -0.59 1.19", "Ru 1.52 -4.37 -0.08", "Ru 6.07 -5.37 0.07", "Ru -3.60 -6.10 0.07", "Ru -1.43 -7.97 0.08", "Ru 2.53 0.98 0.07", "Ru 1.99 -1.83 0.05", "Ru -3.12 -3.59 0.06", "Ru -2.59 -0.79 0.06", "Ru -0.42 -2.66 0.05", "Ru 4.69 -0.89 0.07", "O -1.01 2.94 1.21", "Ru 0.61 2.64 0.07", "Ru 3.66 -6.21 0.07", "Ru 0.98 -7.13 0.07", "Ru -2.10 1.71 0.07", "Ru 5.58 -7.86 0.08", "Ru 0.49 -9.62 0.08"]}}, "as_the_other_functionals_relaxed_it": {"rev-vdW-DF2": {"lattice_longer_by_percent": 0.5, "binding": "Its Hf is bonded to 1 O and 1 Ru of the surface; 2 of its O are each bonded to 1 Ru of the surface.", "bond_from_its_Hf_to_Ru_ang": 2.8}, "vdW-DF2": {"lattice_longer_by_percent": 3.6, "binding": "Its Hf is bonded to 1 O of the surface; 2 of its O are each bonded to 1 Ru of the surface.", "bond_from_its_Hf_to_O_ang": 2.25}}, "orbital_levels_from_the_vacuum_eV": {"about": "An empty level within 1.2 eV of the vacuum is left out.", "r²SCAN+rVV10": {"free_adsorbate": {"highest_filled": -6.18}}}, "runs_below": "They are those on the slab with its adsorbate, and any that ran out of memory. The references' had like inputs, and are left out with their warnings. The first steps were stopped after six on purpose, which the DFT code can call a failure.", "run_times": ["relaxations with a learned potential, and not DFT (164 atoms): 64 s on one shared H100.", "search for poses with the learned potential PET-MAD-S 1.6.0 and D3 (164 atoms): 2,706 s on 16 vCPUs (AMD EPYC).", "r²SCAN+rVV10 first steps from several poses in the DFT code, 3 runs (164 atoms): 1,135 to 2,575 s each on 16 vCPUs (AMD EPYC).", "r²SCAN+rVV10 relaxation, 4 runs (164 atoms): 1,387 to 2,231 s each on 16 vCPUs (AMD EPYC).", "r²SCAN+rVV10 single point, 4 runs (164 atoms): 583 to 1,103 s each on 32 vCPUs (AMD EPYC, Intel Xeon).", "rev-vdW-DF2 relaxation (164 atoms): 1,751 s on 16 vCPUs (AMD EPYC).", "rev-vdW-DF2 single point (164 atoms): 198 s on 32 vCPUs (Intel Xeon).", "vdW-DF2 relaxation (164 atoms): 1,172 s on 16 vCPUs (AMD EPYC).", "vdW-DF2 single point (164 atoms): 238 s on 32 vCPUs (AMD EPYC)."]}